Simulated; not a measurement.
{"formula": "EuHf(AsO4)2", "space_group": "C2", "property": "magnetic ground state among collinear orders", "method": {"name": "r²SCAN", "program": "dft", "known_error": "On compounds whose moments are Eu's in our tests, it told rightly whether a magnet has a net moment or is an antiferromagnet in 40 of 65, gave a net moment to 25 of the 51 antiferromagnets, and gave moments to all 6 that have no magnetic order. Its competing phases and elements may have used any of our builds. Put on one zero, their energies agreed within 0.13 meV per atom in nine of ten, but about one magnetic run in fifty ended in another state."}, "notes": ["The moments are spins alone, and a site's is that within a sphere whose radius is about 0.4 of its atom's shortest bond.", "The values with spin–orbit coupling rest on a further run, with no atom moved and the spins started along c. All the others leave it out.", "r²SCAN can make the volume of a compound of divalent Eu 5% too small.", "Going by its formulas, the lowest mixture of competing phases holds more trivalent Eu than the crystal does. r²SCAN binds that ion too weakly, and so puts the crystal too low against that mixture, by up to about 50 meV per atom.", "r²SCAN puts europium's filled 4f states too high, so the real gap may be much wider than r²SCAN's.", "With spin–orbit coupling a gap in r²SCAN is usually too narrow, so it needn't be nearer the real one than the gap without."], "caution": "Some of these results are doubtful; see the notes after them.", "values": {"magnetic_order": "antiferromagnetic", "kind_of_order_is_decided_in_this_method": false, "net_moment_μB_per_formula_unit": 0.0, "site_moments_μB": {"Eu": [6.78, -6.78]}, "with_spin_orbit": {"sizes_of_spin_moments_μB": {"Eu": 6.74}}, "without_it_on_the_same_k_points": {"sizes_of_spin_moments_μB": {"Eu": 6.78}}, "list_of_orders": [{"order": "the ground state's order (spins opposed in none of the Eu–Eu pairs at 5.03 Å and all at 7.53 Å)", "energy_meV_per_magnetic_atom": -0.4}, {"order": "parallel spins", "energy_meV_per_magnetic_atom": 0}, {"order": "spins opposed in half of the Eu–Eu pairs at 5.03 Å and all at 7.53 Å", "energy_meV_per_magnetic_atom": 0.2}, {"order": "spins opposed in half of the Eu–Eu pairs at 5.03 Å and none at 7.53 Å", "energy_meV_per_magnetic_atom": 0.3}, {"order": "spins opposed in all of the Eu–Eu pairs at 5.03 Å and all at 7.53 Å", "energy_meV_per_magnetic_atom": 0.4}]}, "structure": {"cell": {"a": 8.379, "b": 5.583, "c": 7.533, "beta": 91.95}, "sites": [["Eu", "2a", 0, 0, 0], ["Hf", "2b", 0, 0.9544, 0.5], ["As", "4c", 0.1328, 0.4518, 0.2723], ["O", "4c", 0.0066, 0.2151, 0.302], ["O", "4c", 0.0304, 0.7146, 0.2866], ["O", "4c", 0.2065, 0.4121, 0.0732], ["O", "4c", 0.2387, 0.9448, 0.5518]], "relaxed_in": "r²SCAN", "starting_structure": "a calculated one from the Alexandria database"}, "ground_state": {"method": "r²SCAN", "program": "dft", "energy_above_hull_meV_per_atom": 69}, "notes_on_the_results": {"notes": ["By their coarse meshes of k-points, the list's energies can be several meV off.", "The magnetic order is undecided, since the lowest states are too close to rank with confidence. One of them has a net moment of 7.0 μB per formula unit, and the values are for another. Spins are parallel out to 5.58 Å, and opposed in all of the Eu–Eu pairs at 7.53 Å and in none at 8.38 Å. The spins form alternating (001) layers, 7.5 Å apart.", "This is the lowest state found from six collinear starts. The list's distances and energies, per Eu, are from rougher runs with fewer k-points, on the structure relaxed from parallel spins. With the full k-points, and relaxed only where that promised a gain, this state lies 0.4 meV per Eu below parallel spins. Relaxing this order promised next to no gain, so its structure is the one to which the parallel start relaxed. The list leaves out further states, from +0.6 up."]}}